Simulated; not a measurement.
{"material": "amorphous Hf₅₀Lu₃₀La₁₂Si₈ oxide", "nominal_atomic_percent": {"Hf": 17.92, "La": 4.3, "Lu": 10.75, "O": 64.16, "Si": 2.87}, "how_its_cells_were_made": "The learned potential PET-MAD-S 1.6 cooled 6 melts of about 100 atoms (starting temperature 4400 to 4500 K) at 96 to 99 K/ps, with its pressure corrected to DFT's, to 45% of their starting temperature, and then to 300 K in a few ps. VASP, in r²SCAN+rVV10 without spin, then relaxed each glass's atoms and volume at 0 K. Springs kept the hot anions from pairing. So fast a quench leaves more disorder than a real glass has, and the composition may really crystallise or unmix.", "cell": "Number 5 of 6. One cell's values scatter about the glass's.", "atoms_in_the_cell": {"Hf": 18, "La": 5, "Lu": 11, "O": 64, "Si": 2}, "structure": {"method": "A learned potential's quench, last relaxed in r²SCAN+rVV10 by our DFT code.", "cubic_cell_side_angstrom": 10.999, "positions_angstrom": {"Hf": [[4.12, 6.46, 4.54], [0.28, 5.51, 0.33], [0.87, 0.73, 6.1], [10.76, 9.28, 4.14], [8.59, 7.12, 1.58], [3.25, 2.01, 4.68], [5.59, 3.77, 6.01], [9.42, 5.55, 8.23], [7.79, 0.09, 1.02], [8.04, 2.33, 9.67], [9.35, 6.12, 4.97], [10.76, 1.89, 0.66], [10.62, 9.46, 0.52], [6.23, 1.33, 3.74], [0.93, 3.91, 3.77], [7.41, 9.1, 4.21], [0.71, 3.23, 8.86], [8.31, 3.9, 2.12]], "La": [[9.44, 9.08, 7.51], [1.53, 7.22, 6.42], [2.19, 10.23, 9.16], [6.4, 6.95, 6.87], [4.38, 3.31, 1.52]], "Lu": [[6.39, 5.12, 10.19], [6.95, 8.48, 9.86], [5.11, 0.64, 10.62], [2.53, 10.72, 1.85], [6.44, 0.39, 7.26], [4.08, 9.78, 4.66], [4.13, 2.82, 8.71], [3.6, 6.17, 8.69], [1.63, 7.08, 2.8], [9.58, 1.04, 3.66], [8.85, 2.98, 6.22]], "O": [[3.84, 6.42, 6.55], [9.11, 10.08, 5.0], [0.6, 0.11, 3.94], [10.93, 9.47, 9.57], [1.41, 2.53, 5.3], [0.48, 9.56, 6.2], [8.09, 1.64, 7.84], [10.5, 7.41, 0.83], [8.15, 5.13, 6.45], [10.29, 6.77, 6.81], [6.61, 4.33, 1.32], [3.57, 2.11, 10.77], [9.14, 8.58, 2.99], [2.85, 0.23, 5.72], [7.1, 9.45, 7.82], [0.98, 0.28, 0.41], [4.08, 0.6, 3.41], [6.06, 9.79, 0.61], [10.03, 1.38, 5.72], [6.03, 2.83, 9.97], [10.33, 3.77, 7.56], [4.7, 0.65, 8.48], [8.16, 7.74, 5.49], [2.71, 8.09, 4.5], [5.56, 7.0, 9.05], [0.08, 5.49, 9.33], [8.56, 2.19, 0.79], [9.79, 0.12, 1.57], [5.75, 5.42, 4.93], [4.2, 5.22, 10.84], [2.46, 2.8, 2.93], [6.73, 2.17, 5.81], [2.25, 5.42, 4.52], [9.39, 5.1, 0.86], [2.15, 6.72, 0.51], [8.42, 5.78, 3.17], [0.98, 9.13, 2.22], [8.39, 7.26, 8.63], [3.79, 6.09, 2.42], [2.49, 7.98, 8.41], [0.75, 5.24, 2.29], [0.04, 7.25, 4.33], [8.18, 4.35, 9.3], [10.54, 2.72, 2.56], [7.97, 2.55, 3.65], [7.61, 10.91, 3.07], [7.29, 0.41, 10.09], [1.3, 1.39, 8.02], [3.45, 10.28, 0.02], [0.83, 3.52, 10.99], [5.42, 4.52, 7.91], [10.14, 2.04, 9.76], [5.46, 8.13, 4.94], [2.47, 4.21, 8.6], [7.32, 6.82, 0.13], [6.02, 1.36, 1.64], [6.09, 10.68, 5.1], [4.14, 9.21, 2.53], [4.72, 7.65, 0.55], [6.63, 8.15, 2.48], [5.0, 2.98, 4.02], [10.21, 4.32, 4.81], [8.59, 9.22, 0.33], [3.98, 2.75, 6.45]], "Si": [[3.72, 6.42, 0.83], [5.36, 8.71, 1.61]]}}, "density": {"method": "The volume that VASP's r²SCAN+rVV10 gave after the learned potential's quench.", "known_error": "It was 4% from the measured density (root mean square) in 45 oxide glasses and dense films.", "g_per_cm3": 8.63}, "thermal_conductivity": {"method": "Calculated by the harmonic theory of Allen and Feldman, in r²SCAN+rVV10 without spin, by our plane-wave PAW DFT code. That relaxed the cell's atoms again at its volume, to 0.003 eV/Å, and found its force constants by perturbation theory, at 500 eV and Γ. They were interpolated to 4×4×4 wavevectors, with the long-ranged forces of the Born charges. A mode's diffusivity sums its couplings to the others by the heat flux, and we gave that sum's delta function a Gaussian's standard deviation of 1.1 meV, which is four spacings of the lower half of the modes. The modes have Bose–Einstein statistics, and the structure is frozen at every temperature. Anharmonicity, the long free paths of sound waves, any electrons' heat and a film's interfaces are left out.", "known_error": "It usually reads low, and it failed its check on films. For about 55 bulk oxide glasses at room temperature, it gave a median 0.8 of the measured value, and 0.65 to 1.1 for eight in ten. About a quarter of those were measured as diffusivities, which we multiplied by our own heat capacities. For 19 oxide and nitride films the median was 0.8 too, but that range was 0.5 to 1.6, and it predicted the changes between one laboratory's films no better than assuming none. In–Zn and In–Ga–Zn oxides read 0.45 to 0.75, and no oxide of Hf or Zr could be checked. Other temperatures are nearly unchecked, and the cold values can be much lower still, as Si₃N₄'s was at 100 K.", "at_300_k_w_per_m_k": 0.728, "along_x_y_and_z_at_300_k_w_per_m_k": [0.746, 0.738, 0.702], "by_temperature_w_per_m_k": {"100 K": 0.37, "150 K": 0.507, "200 K": 0.608, "250 K": 0.679, "300 K": 0.728, "400 K": 0.788, "500 K": 0.821, "600 K": 0.84}}, "dielectric_response": {"method": "Perturbation theory in r²SCAN+rVV10 by our DFT code, on a shifted 2×2×2 mesh, with the ions' part from the harmonic modes at Γ. One soft mode can dominate that part in a cell.", "known_error": "These weren't themselves checked against measurements. In 356 oxide cells both constants were a median 2% above those of a method in VASP, whose static constant erred by about 25% against measured oxides. That one was 1.6 to 1.8 times too high for five of nine films with much La or Zr, and only 0.4 to 0.6 of the four highest measured constants, those of Nb₂O₅, SrTa₂O₆, LaLuO₃ and a bismuth borate.", "electronic_dielectric_constant": 4.11, "static_dielectric_constant": 17.8, "mean_born_charges_e": {"Hf": 4.82, "La": 4.12, "Lu": 3.74, "O": -2.43, "Si": 3.5}}, "run_times": ["r²SCAN+rVV10 relaxation, perturbation theory with a field and Allen–Feldman sums in our DFT code (100 atoms): 904 s on 16 vCPUs (AMD EPYC)."]}